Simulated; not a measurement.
{"formula": "Ti3Pt4Bi2Sb2", "space_group": "I-42m", "property": "surface energy and band edges", "of": {"face": "(1 1 0)", "terminations": ["TiPt2Sb2, with Pt at 2.04 Å beneath it as cut", "Pt, with Ti2Bi2 at 0.17 Å beneath it as cut"]}, "method": {"name": "r²SCAN on a slab, with HSE06 for the band edges that are marked so", "program": "dft", "known_error": "In our tests on ten faces, ionisation energies were on average 0.4 eV off in HSE06 and 0.8 in r²SCAN, and up to 1.1 and 1.7 too low (MgO), and seven faces' affinities 0.3 and 0.4 eV off on average, and up to 0.9 and 1.2; the surface energy is untested."}, "notes": ["The band edges given are the crystal's own.", "The surface stress is rough: in our test on one face of a metal, it went from 0.8 to 1.9 N/m with the mesh and the thickness.", "The cut breaks 7.3 Ti–Sb (3.14 Å), 5.5 Ti–Pt (2.64 Å), 3.6 Pt–Bi (2.79 Å), 3.6 Pt–Sb (2.63 to 2.67 Å) and 3.6 Ti–Bi (3.13 Å) bonds per nm², for the two new faces together.", "The slab's two sides differ, so its energy and stress are their means, and any pair of numbers is in the order of the terminations.", "The slab is bare and stoichiometric. A learned potential (PET-OMat) chose its cut and starting positions, from which r²SCAN relaxed it, with its middle held. A reconstruction may have been missed."], "caution": "Some of these results are doubtful; see the notes after them.", "structure": {"cell": {"a": 6.258, "c": 12.417}, "sites": [["Ti", "2a", 0, 0, 0], ["Ti", "4d", 0, 0.5, 0.25], ["Pt", "8i", 0.2304, 0.2304, 0.1356], ["Bi", "4c", 0, 0.5, 0], ["Sb", "4e", 0, 0, 0.2688]], "relaxed_in": "r²SCAN", "starting_structure": "a calculated one from the Open Quantum Materials Database", "slab": {"atoms": 55, "thickness_A": 22.1, "surface_cell": {"a": 7.62, "b": 7.62, "gamma": 109.0}}}, "values": {"mean_surface_energy_J_per_m2": 1.36, "ionisation_energy_eV": [4.65, 4.39], "electron_affinity_eV": [3.95, 3.69], "ionisation_energy_hse06_eV": [4.85, 4.43], "electron_affinity_hse06_eV": [3.9, 3.47], "work_function_eV": [4.43, 4.17], "mean_tensile_surface_stress_averaged_over_directions_N_per_m": 1.7, "outer_atoms_move_out_from_slab_middle_A": [{"Pt": -0.14, "Ti": -0.22, "Sb": 0.22}, {"Pt": -0.42}]}, "ground_state": {"method": "r²SCAN", "program": "dft", "energy_above_hull_meV_per_atom": 16, "magnetic_order": "none"}, "notes_on_the_results": {"notes": ["The slab has no gap, because its faces have states of their own or charge passes between them. Moments or a larger reconstruction could open a gap and lower the energy.", "HSE06 was run on a mesh that is coarse for a slab with no gap, so its band edges are less sure.", "The values leave out spin–orbit coupling, which takes the crystal's gap from 0.70 to 0.66 eV, and can move both band edges.", "The remaining notes are on the crystal's structure and ground state.", "Without spin–orbit coupling, a narrow gap in r²SCAN of a compound of Sb, Te, Hg or Tl can be too wide as well as too narrow."]}, "run_times": {"this_property": ["The learned potential PET-OMat, first guess at the structure, which DFT may not use (11 atoms): 13 s on 4 vCPUs (AMD EPYC).", "The learned potential PET-OMat, screening and relaxations of candidate slabs, 3 runs (at most 128 atoms): from 35 s (1 face) to 4.8 min (12 faces) on 16 vCPUs, summing to 6.7 min.", "r²SCAN single point, 32 runs: from 24 s (22 atoms, 12 k-points, cell with vacuum) to 10 min (66 atoms, 45 k-points, cell with vacuum) on 16 vCPUs (Intel Xeon), summing to 67 min.", "r²SCAN single point, 5 runs: from 26 s (11 atoms, 128 k-points) to 98 s (22 atoms, 105 k-points) on 4 vCPUs (Intel Xeon), summing to 4.7 min.", "r²SCAN relaxation in a fixed cell, 16 runs (cell with vacuum): from 44 s (22 atoms, 12 k-points, 6 steps) to 6.5 min (66 atoms, 18 k-points, 4 steps) on 16 vCPUs (Intel Xeon), summing to 39 min.", "HSE06 single point with band energies (11 atoms, 75 k-points, bands at 6 k-points): 65 s on 16 vCPUs (Intel Xeon).", "r²SCAN single point with band energies (11 atoms, 75 k-points, bands at 1 k-point): 15 s on 4 vCPUs (Intel Xeon).", "r²SCAN single point with band energies, 3 runs (66 atoms, cell with vacuum): from 4.7 min (15 k-points, bands at 14 k-points) to 10 min (45 k-points, bands at 17 k-points) on 16 vCPUs (Intel Xeon), summing to 20 min.", "HSE06 single point, 6 runs (cell with vacuum): from 3.5 min (22 atoms, 12 k-points) to 12 min (44 atoms, 8 k-points) on 16 vCPUs (Intel Xeon), summing to 51 min.", "Together these used 50 vCPU-hours.", "These runs were for 7 cuts of its faces together."]}}